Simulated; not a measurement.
{"formula": "PbF2", "space_group": "Fm-3m", "property": "the electronic and static permittivities, Born charges and optical vibrations at Γ", "method": {"name": "the dielectric response, starting from the crystal as relaxed in LDA", "program": "our DFT code", "run_in": "LDA", "as_run": ["Our DFT code calculated the response to a field and the vibrations at Γ by perturbation theory in LDA, for the relaxed crystal."], "by_quantity": ["birefringence: LDA, of the electrons alone, at long wavelengths; in size", "refractive index: LDA, of the electrons alone, at long wavelengths"], "in_general": "Perturbation theory gives the electronic permittivity and, except in most magnets, the Born charges. Where it can't take the ground state's functional, another stands in. Harmonic vibrations give the ions' part. Against measurements, r²SCAN's electronic permittivity was typically 5% off (HSE06's 2%), at worst 31% high or 66% low, and the top frequency 3%. Across 120 crystals, r²SCAN's static permittivity was typically 4% off below 20, and 21% above. Our DFT code gives the electrons' response and force constants. A repeat uses VASP. Our own scripts take slopes where runs give only forces or Berry phases, impose symmetry and sum rules, find the modes, and apply Gonze and Lee's formulas."}, "notes": ["Our DFT code calculated the response to a field and the vibrations at Γ by perturbation theory in LDA, for the relaxed crystal."], "values": {"electronic_permittivity": 3.46, "static_permittivity": 24.3, "refractive_index": 1.86, "birefringence": 0, "lowest_optical_vibration_at_Γ_in_cm⁻¹": 126, "highest_vibration_at_Γ_without_the_longitudinal_shift_in_cm⁻¹": 260, "highest_vibration_at_Γ_with_the_longitudinal_shift_in_cm⁻¹": 333}, "structure": {"cell": {"a": 5.812}, "sites": [["Pb", "4a", 0, 0, 0], ["F", "8c", 0.25, 0.25, 0.25]], "relaxed_in": "LDA", "starting_structure": "a measured one from the Crystallography Open Database"}, "notes_on_the_results": {"notes": ["Electronic permittivity ε∞, with the ions held: 3.46. Well below the gap and above the vibrations, the mean gives a refractive index of 1.860.", "Born charges in e, as means over directions: Pb +3.25, F −1.62.", "Static permittivity, with the ions free and the cell held: 24.3. The ions' part comes from the vibration at 126 cm⁻¹, whose kinetic energy is 85% F and 15% Pb.", "Optical vibrations at Γ, without the longitudinal shift, in cm⁻¹: 126* (×3), 260 (×3). Those marked * are infrared-active. The lowest one's kinetic energy is 85% F and 15% Pb, and the highest one's 100% F. With the field that a long polar wave brings, the highest frequency in any direction is 333 cm⁻¹, and that vibration's kinetic energy is 85% F and 15% Pb."]}, "run_times": {"this_calculation": ["Our DFT code, LDA DFPT Γ-point phonons, permittivity and Born charges with their ground state (3 atoms, 6×6×6 k-mesh, 6×6×6 k-mesh for the field's response in a reduced basis): 18 s on 4 vCPUs (Intel Xeon)."]}}